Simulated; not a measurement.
{"formula": "Sr2CoTaO6", "space_group": "Fm-3m", "property": "point defect", "of": {"defect": "Sr on Ta's site"}, "method": {"name": "HSE06 supercell at one k-point, with the atoms held where r²SCAN left them after a search in PBEsol, and corrected for its size", "program": "VASP 6.6.1, with our DFT code for the band gap and the permittivities, and pydefect 0.10.1 for the correction"}, "notes": ["The host's Co may turn high-spin beside a defect, which wasn't sought, so lower states may have been missed.", "The remaining notes are on the crystal's structure and ground state.", "The gap in r²SCAN is typically 20 to 30% too narrow, by our tests."], "caution": "Some of these results are doubtful; see the notes after them.", "values": {"stable_charges": null, "transition_levels": null}, "structure": {"cell": {"a": 7.765}, "sites": [["Sr", "8c", 0.25, 0.25, 0.25], ["Co", "4a", 0, 0, 0], ["Ta", "4b", 0.5, 0.5, 0.5], ["O", "24e", 0.2461, 0, 0]], "relaxed_in": "r²SCAN", "starting_structure": "a calculated one from the Open Quantum Materials Database"}, "ground_state": {"method": "r²SCAN", "program": "our DFT code", "energy_above_hull_meV_per_atom": 0, "magnetic_order": "none"}, "notes_on_the_results": {"notes": ["Charges from +1 to −3 were calculated, in a supercell of 60 atoms whose images lie 9.5 Å apart. There, at one mean-value k-point, away from Γ, VASP relaxed 17 defect structures with PBEsol, and then, with r²SCAN, the best at each charge that the defect held. A relaxation stops, often at its first step in the second functional, once it is predicted to gain under 4 meV more in the first or 8 meV in the second, and that gain is counted. One that runs out of steps may have up to 50 meV left. The size correction (after Kumagai and Oba) uses a static permittivity of 21.", "VASP then ran HSE06 on six of the defect's structures and on the perfect cell, with the atoms held. Those are the states that were stable in r²SCAN or might become so, and the hybrid hasn't tested any other charge. The valence-band top is the perfect cell's highest level, moved by r²SCAN's step from its k-point to the true top, and the gap of 4.0 eV is HSE06's by our DFT code. These values leave out spin–orbit coupling, which narrows the ground state's gap by 0.03 eV.", "Its levels in HSE06 aren't settled, since not every run finished soundly.", "Counting from the valence-band top, the study from r²SCAN's energies, in the same gap, has (0/−1) at 1.80 eV; (−1/−2) at 2.17 eV; (−2/−3) at 2.37 eV. Not all of that study's levels are settled.", "These further numbers aren't settled. By HSE06's own states, at +1, 0, −2 and −3, (+1/−2) lies 1.30 eV above the valence-band top, and (−2/−3) lies 1.57 eV above the valence-band top."], "on_the_method": {"known_error": "This sort of defect wasn't checked systematically, but donors' levels deeper than 0.1 eV were 0.3 eV from measured ones on average, and anion vacancies' 0.5 eV."}}, "run_times": {"this_property": ["Our DFT code, r²SCAN single point (10 atoms, 5×5×5 k-mesh): 5 s on 4 vCPUs (AMD EPYC).", "Our DFT code, HSE06 single point with band energies (10 atoms, 5×5×5 k-mesh, bands at 1 k-point): 11 s on 16 vCPUs (AMD EPYC).", "Our DFT code, r²SCAN single point with band energies (10 atoms, 6×6×6 k-mesh, bands at 4 k-points): 6 s on 4 vCPUs (AMD EPYC).", "Our DFT code, r²SCAN DFPT Γ-point phonons, permittivity and Born charges with their ground state (10 atoms, 5×5×5 k-mesh, further k-points of its own for the field's response): 27 s on 16 vCPUs (AMD EPYC).", "pydefect, finite-size charge corrections, 28 runs: 2 to 3 s each on 4 vCPUs (AMD EPYC), summing to 77 s.", "Its runs, timed or not, include those on the perfect crystal, and the semilocal search for the defect's structures."]}}